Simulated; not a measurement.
{"formula": "KMgCrTe3", "space_group": "P2_1/m", "property": "magnetic ground state among collinear orders", "method": {"name": "r²SCAN+rVV10", "program": "dft", "known_error": "On insulators without a U in our tests, it told rightly whether a magnet has a net moment or is an antiferromagnet in 124 of 135, missed measured ordered moments by 0.4 μB on average, and gave an order to 9 of 22 that really have none. Its competing phases and elements may have used any of our builds. Put on one zero, their energies agreed within 0.13 meV per atom in nine of ten, but about one magnetic run in fifty ended in another state."}, "notes": ["The moments are spins alone, and a site's is that within a sphere whose radius is about 0.4 of its atom's shortest bond.", "A label such as Te1 counts that element's sites, in the structure's order.", "The values with spin–orbit coupling rest on a further run, with no atom moved and the spins started along c. All the others leave it out.", "Without a U, the gap in r²SCAN+rVV10 of a compound with moments on an open d shell can be several times too narrow.", "With spin–orbit coupling a gap in r²SCAN+rVV10 is usually too narrow, so it needn't be nearer the real one than the gap without."], "caution": "Some of these results are doubtful; see the notes after them.", "structure": {"cell": {"a": 8.793, "b": 4.23, "c": 10.476, "beta": 109.87}, "sites": [["K", "2e", 0.2314, 0.25, 0.2553], ["Mg", "2e", 0.0872, 0.25, 0.6186], ["Cr", "2e", 0.6739, 0.25, 0.1375], ["Te", "2e", 0.1179, 0.25, 0.8825], ["Te", "2e", 0.5312, 0.25, 0.8643], ["Te", "2e", 0.754, 0.25, 0.4488]], "relaxed_in": "r²SCAN+rVV10", "starting_structure": "a calculated one from the Alexandria database"}, "values": {"magnetic_order": "ferromagnetic", "kind_of_order_is_decided_in_this_method": false, "net_moment_μB_per_formula_unit": 3.0, "magnetisation_T": 0.19, "site_moments_μB": {"Cr": 3.26, "Te1": -0.08, "Te2": -0.21}, "with_spin_orbit": {"sizes_of_spin_moments_μB": {"Cr": 3.26, "Te": {"from": 0.02, "to": 0.21}}, "net_spin_moment_μB_per_formula_unit": 3.01}, "without_it_on_the_same_k_points": {"sizes_of_spin_moments_μB": {"Cr": 3.26, "Te": {"from": 0.02, "to": 0.21}}, "net_spin_moment_μB_per_formula_unit": 3.0}, "list_of_orders": [{"order": "parallel spins", "energy_meV_per_magnetic_atom": 0}, {"order": "spins opposed in none of the Cr–Cr pairs at 4.02 Å, all at 7.54 Å and none at 8.09 Å", "energy_meV_per_magnetic_atom": 0.3}, {"order": "spins opposed in none of the Cr–Cr pairs at 4.02 Å, none at 7.54 Å and all at 8.09 Å", "energy_meV_per_magnetic_atom": 0.4}, {"order": "spins opposed in none of the Cr–Cr pairs at 4.02 Å, all at 7.54 Å and all at 8.09 Å", "energy_meV_per_magnetic_atom": 0.6}, {"order": "spins opposed in all of the Cr–Cr pairs at 4.02 Å, none at 7.54 Å and none at 8.09 Å", "energy_meV_per_magnetic_atom": 64}]}, "ground_state": {"method": "r²SCAN+rVV10", "program": "dft", "energy_above_hull_meV_per_atom": 46}, "notes_on_the_results": {"notes": ["By their coarse meshes of k-points, the list's energies can be several meV off.", "The magnetic order is undecided, since the lowest states are too close to rank with confidence. One of them has opposed spins and no net moment, and the values are for another.", "This is the lowest state found from ten collinear starts. The list's distances and energies, per Cr, are from rougher runs with fewer k-points, on the structure relaxed from parallel spins. With the full k-points, and relaxed only where that promised a gain, the best other state lies 0.2 meV per Cr higher. The gap depends on the order: in r²SCAN+rVV10 and on the same k-points, another state, with opposed spins and no net moment, has a gap that is 0.09 eV wider. In the rougher runs, an opposed order at +0.6 meV per Cr has a gap in r²SCAN+rVV10 that is 0.38 eV wider than parallel spins'. The list leaves out further states, from +33 up."]}}